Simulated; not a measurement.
{"material": "amorphous Si₈₅Mg₁₅ oxynitride with 9% N", "family": "silicate glasses and oxynitrides", "design": {"base": "Si", "second": "Mg", "second_percent": 15, "third": null, "third_percent": 0, "fourth": null, "fourth_percent": 0, "nitrogen": 9}, "nominal_atomic_percent": {"Mg": 5.41, "N": 5.75, "O": 58.15, "Si": 30.68}, "method": "One cell of this glass, which learned potentials quenched from the melt and DFT then relaxed. One cell's values scatter about the glass's. Springs kept the hot anions from pairing. So fast a quench leaves more disorder than a real glass has, and the composition may really crystallise or unmix. VASP then calculated the cells in r²SCAN+rVV10 at one k-point, without spin. A cell counts as relaxed if no force is over 0.15 eV/Å. A learned potential proposes how the ions follow a strain or a field, and directions in which it slides are pinned. That can leave one cell's modulus a fifth too high. The moduli are Voigt's averages, an upper bound. Neighbours are counted within 1.32 times the cation's usual distance to its three nearest anions, and their means are over the cations. The mean bond length averages each kind of bond's median. The formation energy is from the elements' crystals and molecules, whose runs had their own cutoff and k-meshes, with no correction. The electrons' responses are plain r²SCAN's. The spectrum is of independent electrons on a finer mesh, with the empty bands raised by HSE06's shift. Tauc's line is fitted where α is 30,000 to 200,000 per cm, and no gap is given where it ends well below the cells' lowest transitions. The index is at 633 nm, from ε∞ in a finite field, with that spectrum's dispersion.", "check_against_measurements": {"summary": "Against measurements on dense films and bulk glasses of oxides and oxynitrides, this method's mean error, and its root-mean-square error in a change, were: density 1% low and 5% (45 cases); Young's modulus 18% low and 21% (29 cases); index 1% high and 3% (34 cases); dielectric constant κ 3% low and 37% (76 cases); Tauc gap 13% low and 23% (31 cases, and 1 with no value). Over amorphous materials of all sorts, they were 1% high and 2% for 50 bond lengths, and 1% high and 13% for 53 coordination numbers. No formation energy or thermal conductivity was compared.", "properties": {"density": {"bar": "met", "least_change_taken_as_resolved": "12%"}, "Young's modulus": {"bar": "missed, with an error in a change of 21% (23% among films), against a bar of 11% and 64% for predicting no change", "least_change_taken_as_resolved": "26%"}, "refractive index": {"bar": "missed, with an error in a change of 4.1% among films, against a bar of 3.5% and 19% for predicting no change", "least_change_taken_as_resolved": "7%"}, "dielectric constant κ": {"bar": "missed, with an error in a change of 37% (45% among films), against a bar of 15% and 90% for predicting no change", "least_change_taken_as_resolved": "57%"}, "Tauc gap": {"bar": "missed, with an error in a change of 23%, against a bar of 9% and 39% for predicting no change", "least_change_taken_as_resolved": "26%"}, "mean bond length": {"bar": "missed, with an error in a change of 2.7% among films, against a bar of 2% and 22% for predicting no change", "least_change_taken_as_resolved": "4%"}, "mean coordination number": {"bar": "missed, with an error in a change of 13% (15% among films), against a bar of 10% and 69% for predicting no change", "least_change_taken_as_resolved": "17%"}}}, "atoms_in_the_cell": {"Mg": 5, "N": 6, "O": 58, "Si": 31}, "density_g_per_cm3": 2.499, "youngs_modulus_gpa": 78.247, "mean_coordination": 4.056, "mean_bond_length_angstrom": 1.695, "formation_energy_ev_per_atom": -2.756, "static_dielectric_constant": 5.168, "refractive_index": 1.561, "tauc_gap_ev": 6.302, "bulk_modulus_gpa": 39.941, "shear_modulus_gpa": 33.339, "electronic_dielectric_constant": 2.406, "hse06_gap_between_levels_at_gamma_ev": 4.913, "failures": [], "structure_from_the_learned_potential": {"cubic_cell_side_angstrom": 11.053, "positions_angstrom": {"Mg": [[4.943, 2.987, 1.221], [4.763, 6.017, 3.143], [0.418, 4.668, 2.068], [6.459, 7.922, 4.582], [5.778, 1.733, 4.142]], "N": [[0.287, 8.56, 8.04], [10.979, 2.758, 1.704], [7.51, 8.902, 6.117], [6.285, 0.269, 5.378], [10.438, 1.069, 3.89], [9.252, 5.627, 5.362]], "O": [[8.915, 8.043, 0.982], [10.693, 3.784, 10.31], [2.238, 6.713, 8.136], [4.584, 2.447, 10.558], [8.166, 0.872, 2.067], [0.935, 3.996, 8.005], [5.051, 0.184, 9.216], [8.194, 5.379, 0.958], [7.322, 4.52, 6.879], [1.928, 1.071, 2.806], [5.799, 6.057, 4.844], [0.913, 1.455, 10.593], [3.182, 7.646, 3.948], [5.689, 4.72, 1.969], [6.567, 7.115, 0.169], [0.007, 2.003, 6.336], [1.896, 1.63, 8.114], [5.391, 7.965, 2.807], [10.962, 7.782, 5.361], [8.655, 6.871, 7.582], [4.669, 9.211, 5.243], [4.892, 4.547, 7.082], [4.551, 6.585, 9.382], [9.537, 4.46, 7.952], [3.184, 7.871, 1.381], [4.586, 1.602, 2.505], [3.63, 10.108, 2.619], [2.448, 10.654, 9.41], [10.475, 9.363, 10.509], [8.418, 10.243, 3.993], [2.169, 8.822, 6.083], [5.758, 3.423, 4.794], [0.486, 8.111, 1.557], [1.656, 7.748, 10.376], [6.879, 0.978, 10.621], [7.812, 6.83, 2.982], [2.341, 3.177, 6.044], [7.153, 2.934, 1.07], [6.67, 7.874, 8.684], [1.112, 5.471, 5.235], [8.102, 4.233, 3.223], [4.098, 7.121, 6.588], [1.279, 3.454, 3.689], [11.005, 6.131, 9.292], [10.109, 10.221, 1.932], [10.35, 5.931, 3.285], [1.678, 5.757, 1.237], [3.597, 4.841, 4.547], [3.948, 8.858, 8.522], [0.137, 10.366, 5.924], [9.329, 1.682, 10.887], [8.79, 9.399, 8.466], [6.576, 5.167, 9.265], [6.206, 2.618, 8.531], [3.88, 10.961, 7.031], [10.906, 0.064, 8.684], [3.784, 0.645, 4.667], [8.887, 0.451, 6.147]], "Si": [[3.474, 8.132, 5.488], [3.738, 7.305, 8.187], [7.937, 1.553, 0.609], [3.826, 10.452, 8.563], [10.8, 6.256, 4.904], [10.806, 4.58, 8.925], [6.148, 6.699, 9.671], [8.727, 5.627, 3.736], [1.252, 2.689, 7.125], [3.892, 8.524, 2.663], [7.873, 8.311, 7.641], [10.309, 9.63, 8.925], [9.292, 0.092, 2.974], [6.199, 4.152, 8.013], [10.77, 2.392, 0.109], [0.606, 2.007, 3.021], [1.006, 7.306, 8.976], [2.119, 4.233, 4.869], [3.447, 0.602, 3.073], [7.803, 6.944, 1.235], [5.132, 4.695, 5.448], [8.667, 5.388, 6.965], [10.395, 0.708, 5.61], [7.738, 10.482, 5.521], [0.586, 8.888, 6.369], [1.744, 7.295, 0.876], [7.261, 4.345, 1.82], [5.631, 1.608, 9.726], [10.277, 8.934, 0.989], [1.263, 0.671, 9.237], [4.736, 10.812, 5.678]]}}, "structure_relaxed_by_dft": {"cubic_cell_side_angstrom": 11.001, "positions_angstrom": {"Mg": [[4.869, 3.015, 1.179], [4.757, 6.006, 3.113], [0.385, 4.661, 2.04], [6.449, 7.905, 4.558], [5.789, 1.711, 4.069]], "N": [[0.278, 8.536, 7.998], [10.888, 2.752, 1.711], [7.477, 8.859, 6.108], [6.255, 0.28, 5.361], [10.367, 1.091, 3.904], [9.215, 5.595, 5.34]], "O": [[8.884, 8.024, 0.982], [10.612, 3.758, 10.277], [2.198, 6.653, 8.069], [4.543, 2.425, 10.471], [8.097, 0.877, 2.09], [0.949, 4.006, 7.997], [5.027, 0.137, 9.168], [8.191, 5.366, 0.943], [7.277, 4.491, 6.835], [1.897, 1.076, 2.787], [5.801, 6.032, 4.814], [0.925, 1.449, 10.575], [3.191, 7.603, 3.904], [5.666, 4.718, 1.923], [6.527, 7.077, 0.175], [0.015, 2.029, 6.335], [1.914, 1.637, 8.102], [5.406, 7.951, 2.785], [10.889, 7.778, 5.313], [8.623, 6.83, 7.572], [4.657, 9.165, 5.217], [4.857, 4.495, 7.042], [4.497, 6.508, 9.353], [9.489, 4.418, 7.919], [3.208, 7.825, 1.349], [4.558, 1.617, 2.462], [3.616, 10.076, 2.575], [2.42, 10.575, 9.373], [10.457, 9.34, 10.47], [8.384, 10.186, 3.999], [2.164, 8.759, 6.044], [5.738, 3.394, 4.739], [0.511, 8.081, 1.561], [1.671, 7.715, 10.314], [6.823, 0.927, 10.594], [7.775, 6.802, 2.973], [2.353, 3.182, 6.026], [7.131, 2.927, 1.019], [6.604, 7.809, 8.634], [1.124, 5.48, 5.222], [8.067, 4.198, 3.192], [4.086, 7.047, 6.543], [1.267, 3.46, 3.675], [10.924, 6.119, 9.277], [10.074, 10.206, 1.932], [10.304, 5.905, 3.258], [1.685, 5.718, 1.231], [3.596, 4.83, 4.504], [3.917, 8.779, 8.465], [0.168, 10.353, 5.906], [9.285, 1.617, 10.834], [8.725, 9.357, 8.466], [6.541, 5.111, 9.233], [6.199, 2.559, 8.476], [3.827, 10.901, 6.992], [10.842, 0.096, 8.643], [3.754, 0.647, 4.631], [8.848, 0.452, 6.161]], "Si": [[3.471, 8.075, 5.452], [3.708, 7.225, 8.138], [7.89, 1.523, 0.609], [3.792, 10.371, 8.517], [10.751, 6.244, 4.873], [10.745, 4.566, 8.902], [6.098, 6.642, 9.636], [8.68, 5.591, 3.723], [1.271, 2.702, 7.116], [3.902, 8.5, 2.627], [7.826, 8.264, 7.625], [10.252, 9.605, 8.891], [9.243, 0.105, 2.986], [6.166, 4.099, 7.973], [10.705, 2.367, 0.123], [0.581, 2.015, 3.023], [0.99, 7.276, 8.929], [2.119, 4.233, 4.846], [3.421, 0.618, 3.039], [7.77, 6.926, 1.236], [5.126, 4.666, 5.408], [8.623, 5.355, 6.937], [10.345, 0.734, 5.616], [7.699, 10.438, 5.523], [0.585, 8.862, 6.332], [1.759, 7.259, 0.865], [7.236, 4.327, 1.783], [5.6, 1.565, 9.671], [10.25, 8.911, 0.999], [1.261, 0.672, 9.211], [4.707, 10.772, 5.65]]}}, "run_times": ["melt and quench on the learned potential PET-MAD-S 1.6 (with VASP's single points, to correct its pressure), 6 runs (100 to 103 atoms): 6,845 to 7,986 s each on 4 vCPUs (AMD EPYC).", "r²SCAN+rVV10 relaxation in VASP, 6 runs (100 to 103 atoms): 345 to 560 s each on 16 vCPUs (AMD EPYC, Intel Xeon).", "r²SCAN response to a field in VASP, 4 runs (100 to 102 atoms): 684 to 1,653 s each on 16 vCPUs (AMD EPYC, Intel Xeon).", "r²SCAN response to a field in VASP (again, by damped steps, as the Born charges had missed their sum rule), 2 runs (100 to 102 atoms): 1,769 to 2,716 s each on 16 vCPUs (AMD EPYC).", "r²SCAN+rVV10 force constants in VASP, 4 runs (100 to 102 atoms): 517 to 997 s each on 16 vCPUs (AMD EPYC, Intel Xeon).", "r²SCAN+rVV10 elastic constants in VASP, 6 runs (100 to 103 atoms): 664 to 1,055 s each on 16 vCPUs (AMD EPYC, Intel Xeon).", "HSE06 levels in VASP, 4 runs (100 to 102 atoms): 113 to 220 s each on 16 vCPUs (AMD EPYC).", "r²SCAN optical spectrum in VASP, 4 runs (100 to 102 atoms): 343 to 937 s each on 16 vCPUs (Intel Xeon)."]}